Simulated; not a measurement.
{"formula": "LaY2AlO", "space_group": "P4/mmm", "property": "relaxed structure and formation energy", "method": {"name": "r²SCAN", "program": "dft", "known_error": "On compounds other than oxides and halides in our tests, it missed measured formation enthalpies by 0.06 eV per atom and volumes by 1.6% on average. Its competing phases and elements may have used any of our builds. Put on one zero, their energies agreed within 0.13 meV per atom in nine of ten, but about one magnetic run in fifty ended in another state."}, "notes": ["A learned potential took the relaxation's first steps, and DFT finished it. No distortion of lower symmetry was looked for, except any that an order of spins or orbitals brings, so the crystal may be unstable against one.", "The hull is built from a list of measured and predicted phases of these elements, in the same method. Most of those were relaxed by a learned potential and then loosely by DFT, which in a few left the potential's cell as it was.", "In our tests the cohesive energies of 22 transition metals missed by 0.4 eV per atom on average, and a compound carries its elements' errors in proportion.", "The states at the Fermi level are averaged over about 0.1 eV.", "The formation energy is relative to double hcp La, hcp Y (ferromagnetic in r²SCAN, unlike the real metal; the moments lower that metal by about 40 meV per Y atom), fcc Al and O₂ molecules.", "Our list of phases has no other structure of this formula, so none was compared."], "values": {"formation_energy_eV_per_atom": -1.436, "energy_above_hull_meV_per_atom": 58, "cohesive_energy_eV_per_atom": 5.16, "band_gap_eV": 0.0, "states_at_fermi_level_per_eV_per_atom": 0.6, "unenhanced_sommerfeld_coefficient_mJ_per_K2_per_mol_of_atoms": 1.42, "density_g_per_cm3": 5.27, "volume_Å3_per_atom": 22.66, "magnetic_order": "none", "dimensions_of_bonding": 3, "is_polar": false, "nearest_neighbours_Å": {"Y–O": 2.38, "La–O": 2.5, "La–Al": 3.37}, "neighbours": {"La": "2 O at 2.50 Å (180° apart), 4 Al at 3.37 Å and 8 Y at 3.45 Å", "Y": "2 O at 2.38 Å (180° apart), 4 Y at 3.37 Å, 4 La at 3.45 Å and 4 Al at 3.45 Å", "Al": "4 La at 3.37 Å and 8 Y at 3.45 Å [cuboctahedron]", "O": "4 Y at 2.38 Å and 2 La at 2.50 Å [OY₄La₂ octahedron]"}, "lowest_mixture_of_other_formulas": [{"formula": "Y2Al", "space_group": "Pnma", "share_of_atoms": 0.4, "formation_energy_eV_per_atom": -0.336, "structure_is_from": "the Materials Project"}, {"formula": "Y2O3", "space_group": "Ia-3", "share_of_atoms": 0.333, "formation_energy_eV_per_atom": -3.871, "structure_is_from": "the Materials Project"}, {"formula": "La3Al", "space_group": "P6_3/mmc", "share_of_atoms": 0.267, "formation_energy_eV_per_atom": -0.259, "structure_is_from": "the Materials Project"}], "energy_above_that_mixture_meV_per_atom": 58}, "structure": {"cell": {"a": 4.762, "c": 4.998}, "sites": [["La", "1a", 0, 0, 0], ["Y", "2e", 0, 0.5, 0.5], ["Al", "1c", 0.5, 0.5, 0], ["O", "1b", 0, 0, 0.5]], "relaxed_in": "r²SCAN", "before_relaxation": {"source": "a calculated one from the Alexandria database", "space_group": "P4/mmm", "cell": {"a": 4.782, "c": 4.996}, "sites": [["La", "1a", 0, 0, 0], ["Y", "2e", 0, 0.5, 0.5], ["Al", "1c", 0.5, 0.5, 0], ["O", "1b", 0, 0, 0.5]]}}, "notes_on_the_results": {"notes": ["No lower state came from starting with parallel or opposed spins. The first, coarse run had moments, which died in the relaxation."]}, "run_times": {"relaxation_and_ground_state": ["The learned potential PET-MAD, first guess at the structure, which DFT may not use (5 atoms): 14 s on 4 vCPUs (AMD EPYC).", "r²SCAN single point, 11 runs: from 7 s (5 atoms, 288 k-points, light settings) to 14 s (10 atoms, 144 k-points, spin-polarised, light settings) on 4 vCPUs (AMD EPYC), summing to 2.0 min.", "r²SCAN relaxation, 3 runs (5 atoms): from 15 s (768 k-points, 4 steps) to 27 s (320 k-points, spin-polarised, 5 steps) on 4 vCPUs (AMD EPYC), summing to 63 s.", "r²SCAN single point with band energies (5 atoms, 392 k-points, bands at 193 k-points): 12 s on 4 vCPUs (AMD EPYC).", "Together these used 14 vCPU-minutes."]}}